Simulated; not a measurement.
{"formula": "Mg2AlVO6", "space_group": "R3", "property": "effective masses", "method": {"name": "r²SCAN without spin–orbit coupling or phonons, as the bare bands' conductivity masses, averaged over each edge's carriers at 300 K", "program": "The DFT code and BoltzTraP2 26.3.1"}, "notes": ["A carrier's mass is the harmonic mean over directions.", "The distance to the next band is the least at one k-point, among the states within 0.1 eV of the edge.", "Coordinates of k are in the reciprocal axes of the conventional cell.", "The remaining notes are on the crystal's structure and ground state.", "In our tests on thirteen oxides of pentavalent V, the gap in r²SCAN was from 13% narrower than the measured one to 30% wider, and more often wider."], "caution": "Some of these results are doubtful; see the notes after them.", "structure": {"cell": {"a": 4.979, "c": 13.22}, "sites": [["Mg", "3a", 0, 0, 0], ["Mg", "3a", 0, 0, 0.4904], ["Al", "3a", 0, 0, 0.7127], ["V", "3a", 0, 0, 0.2098], ["O", "9b", 0.0509, 0.7027, 0.7738], ["O", "9b", 0.0534, 0.3372, 0.2735]], "relaxed_in": "r²SCAN", "starting_structure": "a calculated one from the Alexandria database"}, "values": {"electron_mass_mₑ": 6.6, "electron_masses_by_direction_mₑ": {"in the ab plane": 4.8, "along c": 31}, "electron_density_of_states_mass_mₑ": 16, "effective_density_of_conduction_states_at_300_K_per_cm3": 1.7e+21, "conduction_bottom_at": "zone-boundary point k = (0.5, 0, 0.5)", "distance_to_the_next_conduction_band_eV": 0.06, "hole_mass_mₑ": 2.4, "hole_masses_by_direction_mₑ": {"in the ab plane": 1.8, "along c": 6.5}, "hole_density_of_states_mass_mₑ": 3.5, "effective_density_of_valence_states_at_300_K_per_cm3": 1.6e+20, "valence_top_at": "near k = (0, 0, 0.67)", "distance_to_the_next_valence_band_eV": 0.0}, "ground_state": {"method": "r²SCAN", "program": "dft", "energy_above_hull_meV_per_atom": 113, "magnetic_order": "none"}, "notes_on_the_results": {"on_the_method": {"known_error": "We have no test on bands as narrow as its electrons', whose masses depend strongly on the functional, and whose real carriers often hop as small polarons, while in our tests the holes' masses of nine semiconductors were 13% off HSE06's."}}, "run_times": {"this_property": ["r²SCAN single point with band energies, 3 runs (10 atoms, 100 k-points): from 7 s (bands at 1 k-point) to 12 s (bands at 125 k-points) on 4 vCPUs (AMD EPYC), summing to 28 s.", "r²SCAN single point with band energies, 3 runs (10 atoms, 100 k-points): from 8 s (bands at 305 k-points) to 12 s (bands at 320 k-points) on 16 vCPUs (AMD EPYC), summing to 30 s.", "BoltzTraP2, band interpolation and Boltzmann transport (10 atoms, 6 bands, 434 irreducible k-points): 14 s on 4 vCPUs (AMD EPYC).", "Together these used 11 vCPU-minutes."]}}